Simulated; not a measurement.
{"formula": "Ti4Ir5Ga", "space_group": "P4/mmm", "property": "orbital make-up of the electronic states", "method": {"name": "r²SCAN, with Löwdin's projections of the states", "program": "our DFT code", "known_error": "In our tests on 61 crystals, our DFT code and VASP agreed within 0.05 eV on a centre and 1 point on a share nine times in ten, but another choice of orbitals often changes a share by 10 to 60% of itself, and typically moves a centre by 0.1 eV, or by 0.3 for an early metal's d and 0.7 for a metal's p."}, "notes": ["Our DFT code projects the states on free atoms' orbitals, made orthogonal by Löwdin's method, and our own script averages over energy, so counts and shares are approximate.", "A shell's centre is the mean energy of the middle 80% of its filled states, over all its element's atoms, and its marks are the means around their 10% and 90% points. Its count includes its share of the bonds, so a formally empty shell has one too.", "Energies are from the Fermi level, and states are counted down to −12 eV, or −17 for Ti 3d, Ga 4s and Ga 4p. A shell may have gaps between its marks, so its centre is a mean and needn't be a level. Weight in a distant band can pull a mark far out, and the centre too.", "Densities of states are of both spins, and are converged to about 5%, except beside narrow peaks and in dips. Those at the Fermi level are averaged over about 0.1 eV, so beside a steep edge they take in its tail.", "The rest of the states lies in shells that aren't named, such as most elements' outer s, or in no orbital, as between the atoms. Most metals' empty p shells aren't projected on, so their neighbours' counts and shares take in part of that weight.", "These states are calculated without spin–orbit coupling, which would split Ir 5d."], "structure": {"cell": {"a": 2.925, "c": 17.146}, "sites": [["Ti", "2g", 0, 0, 0.1014], ["Ti", "2g", 0, 0, 0.3051], ["Ir", "1c", 0.5, 0.5, 0], ["Ir", "2h", 0.5, 0.5, 0.2016], ["Ir", "2h", 0.5, 0.5, 0.4045], ["Ga", "1b", 0, 0, 0.5]], "relaxed_in": "r²SCAN", "starting_structure": "a calculated one from the Alexandria database"}, "values": {"filled_shells": {"Ti 3d": {"electrons_per_atom": 2.8, "centre_eV": -2.88, "lower_mark_eV": -5.3, "upper_mark_eV": -0.3}, "Ir 5d": {"electrons_per_atom": 8.0, "centre_eV": -3.56, "lower_mark_eV": -5.4, "upper_mark_eV": -1.6}, "Ga 4s": {"electrons_per_atom": 1.0, "centre_eV": -8.27, "lower_mark_eV": -11.1, "upper_mark_eV": -3.5}, "Ga 4p": {"electrons_per_atom": 2.3, "centre_eV": -5.07, "lower_mark_eV": -9.1, "upper_mark_eV": -1.4}}, "states_at_the_fermi_level_per_eV_per_atom": 0.72, "mean_states_per_eV_per_atom_in_ranges_from_the_fermi_level": {"−1.5 to 0 eV": 0.5, "−0.3 to 0 eV": 0.64, "0 to 0.3 eV": 0.71, "0 to 1.5 eV": 1.01}, "shares_at_the_fermi_level_percent": {"Ti 3d": 64, "Ir 5d": 23, "Ga 4p": 1, "the rest": 11}, "states_at_the_fermi_level_per_eV_per_atom_of_its_element": {"Ti 3d": 1.16, "Ir 5d": 0.34, "Ga 4s": 0.035, "Ga 4p": 0.075}}, "ground_state": {"method": "r²SCAN", "program": "our DFT code", "energy_above_hull_meV_per_atom": 53, "magnetic_order": "none"}, "notes_on_the_results": {"notes": ["Within 1.5 eV of the Fermi level the density of states, per eV and atom and averaged over about 0.1 eV, is highest (1.41) at +1.25 eV. Within 1.5 eV of the Fermi level it is lowest (0.35) at −0.60 eV."]}, "run_times": {"this_property": ["Our DFT code, r²SCAN single point with density of states (10 atoms, 432 k-points, 1,936-point k-mesh for the density of states): 17 s on 16 vCPUs (AMD EPYC)."]}}